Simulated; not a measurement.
{"formula": "Cs2NaCeCl6", "space_group": "Fm-3m", "property": "lattice thermal conductivity", "of": {"temperature_K": 300}, "method": {"name": "harmonic phonons by finite displacements in r²SCAN+U", "program": "Our DFT code for the forces and phonopy 4.13 for the interpolation, with our own scripts for the force constants and sums", "known_error": "In our tests of r²SCAN, 11 of 136 crystals with a measured structure had an imaginary mode, and in 7 crystals whose lowest mode was at 20i to 73i cm⁻¹, VASP's lay within 9 cm⁻¹ of it."}, "notes": ["The remaining notes are on the crystal's structure and ground state.", "In our tests on UO₂, CeO₂ and CeF₃, the gap in r²SCAN+U was about 1 to 3 eV too narrow (against the measured gaps in Chen and Kaltsoyannis, J. Phys. Chem. C 126, 11426, 2022; Lukens et al., Chemical Science, 2023; and Itoh et al., Journal of Luminescence, 2009).", "r²SCAN+U can choose the wrong magnetic order, or give one to a crystal that really has none."], "caution": "Some of these results are doubtful; see the notes after them.", "values": {"conductivity_W_per_m_K": null}, "structure": {"cell": {"a": 10.963}, "sites": [["Cs", "8c", 0.25, 0.25, 0.25], ["Na", "4a", 0, 0, 0], ["Ce", "4b", 0.5, 0.5, 0.5], ["Cl", "24e", 0.2497, 0, 0]], "relaxed_in": "r²SCAN+U (U = 1 eV on Ce)", "starting_structure": "a calculated one from the Materials Project"}, "ground_state": {"method": "r²SCAN+U", "program": "our DFT code", "energy_above_hull_meV_per_atom": 0, "magnetic_order": "ferromagnetic", "kind_of_order_is_decided_in_this_method": false}, "notes_on_the_results": {"notes": ["No conductivity was calculated, since the Boltzmann equation needs every phonon to be real.", "There are imaginary modes at 3 of the 6 wavevectors that were calculated. The lowest calculated mode is 24i cm⁻¹ at Γ. It has 100% of its kinetic energy on Cl. Cl moves furthest. So the crystal would probably distort at 0 K, unless zero-point motion prevents it. Heat can make such a structure stable, which harmonic phonons can't show.", "The remaining notes are on the crystal's structure and ground state.", "The magnetic order is undecided, since the lowest states are too close to rank with confidence. The spins lie 7.8 Å or more apart and hardly couple, so they would be paramagnetic at all but the lowest temperatures."]}, "run_times": {"this_property": ["Our DFT code, r²SCAN+U single point (10 atoms, 4×4×4 k-mesh, spin-polarised): 42 s on 4 vCPUs (AMD EPYC).", "Our DFT code, r²SCAN+U single point, 24 runs (spin-polarised): from 56 s (10 atoms, 4×4×4 k-mesh) to 6.1 min (40 atoms, 16 k-points) on 16 vCPUs (AMD EPYC), summing to 75 min.", "Our DFT code, PBEsol+U single point, 5 runs (10 atoms, spin-polarised): from 5 s (16 k-points, light settings) to 16 s (3×3×3 k-mesh) on 4 vCPUs (AMD EPYC), summing to 43 s.", "Our DFT code, PBEsol+U search for the lowest filling of the orbitals, 2 runs (10 atoms, 2×2×2 k-mesh, spin-polarised, light settings): 5 to 6 s each on 4 vCPUs (AMD EPYC).", "Our DFT code, PBEsol+U relaxation (10 atoms, 3×3×3 k-mesh, spin-polarised, 6 steps): 17 s on 4 vCPUs (AMD EPYC).", "Our DFT code, PBEsol+U single point with band energies, 2 runs (10 atoms, 5×5×5 k-mesh, spin-polarised): 19 s (bands at 15 k-points) and 21 s (bands at 22 k-points) on 4 vCPUs (AMD EPYC).", "Our DFT code, PBEsol+U DFPT permittivity and Born charges with their ground state (10 atoms, 3×3×3 k-mesh, 4×4×4 k-mesh for the field's response in a reduced basis, 8×8×8 k-mesh for the sum of the electric susceptibility, spin-polarised): 2.4 min on 4 vCPUs (AMD EPYC).", "phonopy, phonon spectrum and thermal properties from given force constants (10 atoms): 2 s on 4 vCPUs (AMD EPYC).", "phonopy, phonon density of states from given force constants (10 atoms): 2 s on 4 vCPUs (AMD EPYC).", "Together these used 20 vCPU-hours."]}}